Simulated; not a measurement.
{"formula": "ScAu2In", "space_group": "Fm-3m", "property": "phonon-limited electrical resistivity", "method": {"name": "Harmonic phonons and their coupling to the electrons by linear response in r²SCAN, without spin–orbit coupling, and then the Boltzmann equation, whose result our own script scales to the converged plasma energy", "program": "dft", "known_error": "In our tests it gave 0.35 to 1.6 times the measured resistivities of 37 compounds, and typically 0.85 times."}, "notes": ["The mesh of phonons stands for a supercell 12 Å wide. The electrons' smearing of 0.4 eV, with which the phonons were calculated, can hide a weak charge-density wave. For the sums over the Fermi surface, the phonons and their coupling were interpolated onto a much denser mesh.", "The wire is a square one along an edge of the cubic cell, whose walls scatter every electron diffusely. Wires in other directions may differ: in our two tests on cubic metals, they gave up to 7% more in NiAl, and about twice as much in ReO₃.", "Spin–orbit coupling is left out, which may matter with Au.", "In our tests on 20 superconductors, λ in r²SCAN was typically 1.5 times the value inferred from experiment."], "caution": "Some of these results are doubtful; see the notes after them.", "structure": {"cell": {"a": 6.738}, "sites": [["Sc", "4a", 0, 0, 0], ["Au", "8c", 0.25, 0.25, 0.25], ["In", "4b", 0.5, 0.5, 0.5]], "relaxed_in": "r²SCAN", "starting_structure": "a measured one from the Crystallography Open Database"}, "values": {"resistivity_300K_microohm_cm": 23, "resistivity_rise_300K_percent_per_K": 0.34, "resistivity_77K_microohm_cm": 5.1, "resistivity_of_8nm_wire_along_best_of_three_axes_300K_microohm_cm": 33, "current_weighted_mean_free_path_300K_nm": 5.3, "drude_lifetime_300K_fs": 5.7, "electronic_thermal_conductivity_by_wiedemann_franz_300K_W_per_m_K": 32, "plasma_energy_eV": 6.1, "root_mean_square_fermi_speed_1e6_m_per_s": 0.8, "states_of_both_spins_at_fermi_level_per_eV_per_atom": 0.43, "electron_phonon_coupling_lambda": 0.67, "transport_electron_phonon_coupling": 0.73, "phonon_energy_below_which_half_of_the_transport_coupling_lies_meV": 5.3, "phonon_energy_below_which_half_of_the_resistivity_at_77K_lies_meV": 5.0}, "ground_state": {"method": "r²SCAN", "program": "dft", "energy_above_hull_meV_per_atom": 17, "magnetic_order": "none"}, "notes_on_the_results": {"notes": ["A separate calculation in PBEsol, with spin–orbit coupling, found an imaginary harmonic phonon, of 1.1i meV. That instability is slight enough to be an error of the meshes or the functional, but it makes these values less sure.", "In μΩ cm, the resistivity is 1207 times the transport coupling, λ_tr, over the square of the plasma energy in eV, times 0.99 for how fully 300 K excites the phonons, and times 0.99 for the rest: the current favours the states that scatter least, and the bands change within kT of the Fermi level. The rise with temperature and the value at 77 K are by Ziman's formula, which at 77 K lay 10 to 80% above the full Boltzmann equation in our tests.", "The mean free path isn't scaled to the converged plasma energy, and its convergence with the mesh for the Fermi surface wasn't checked. With an eighth of the points on the mesh for the Fermi surface, the resistivity comes out 3% lower, and the wire's differs by 2%. The full mesh's density of states is within 3% of the converged one. The phonons' own mesh wasn't refined. At q = (0.5, 0.5, 0.5) in the reciprocal axes of the cell that is given, where a distortion would double the primitive cell, the phonons are merely interpolated, so an instability there could be missed."]}, "run_times": {"this_property": ["r²SCAN single point (4 atoms, 5×5×5 k-mesh): 3 s on 4 vCPUs (AMD EPYC).", "r²SCAN relaxation, 2 runs (4 atoms, 3 steps): 6 s (8×8×8 k-mesh) and 11 s (14×14×14 k-mesh) on 4 vCPUs (Intel Xeon 6975P-C).", "r²SCAN DFPT electron–phonon coupling with its ground state, Boltzmann resistivity and Eliashberg equations (4 atoms, 432 k-points, 16-point q-mesh, 16,000-point fine k- and q-mesh): 11 min on 16 vCPUs (Intel Xeon).", "Together these used 3.0 vCPU-hours."]}}